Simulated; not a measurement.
{"formula": "La2ZnMnO6", "space_group": "C2/m", "property": "phonon spectrum", "method": {"name": "harmonic phonons by finite displacements in r²SCAN+U", "program": "Our DFT code for the forces and phonopy 4.13 for the interpolation, with our own scripts for the force constants and sums", "known_error": "In our tests of r²SCAN, 11 of 136 crystals with a measured structure had an imaginary mode, and in 7 crystals whose lowest mode was at 20i to 73i cm⁻¹, VASP's lay within 9 cm⁻¹ of it."}, "notes": ["The force constants are from frozen waves at 8 distinct wavevectors, on a superlattice that is at least 10 Å across.", "Its magnetic state has less symmetry than its space group, as has any distortion that comes with it, which can split modes, and where it makes two kinds of one named point, the softer is listed.", "The LO–TO splitting is from Born charges and ε∞ found by perturbation theory in our DFT code with PBEsol+U, on the crystal as relaxed in PBEsol+U, with a U of 3.9 eV on Mn, so the longitudinal modes and the highest frequency are less sure than the rest.", "The zone's boundary is listed only where a wave doubles the cell.", "The dispersion's lines are in the reciprocal axes of the conventional cell, and run from Γ up to the wave that doubles the primitive cell. A point with * is interpolated, which is least sure for the lowest branches, and can make a real mode imaginary. At ζ = 0 the longitudinal modes have their shift for that direction. A mode with * that lies below the lowest calculated one may be the interpolation's own error. The moments make some equivalent directions unlike. Each line is only one of those, and its indices don't say which.", "A negative frequency is an imaginary one.", "Wavevectors q are in the reciprocal axes of the conventional cell.", "The remaining notes are on the crystal's structure and ground state.", "In our tests on oxides, the gap in r²SCAN with a U missed measured ones by 0.5 eV on average, and was about as often too wide as too narrow.", "r²SCAN+U can choose the wrong magnetic order, or give one to a crystal that really has none."], "caution": "Some of these results are doubtful; see the notes after them.", "structure": {"cell": {"a": 9.515, "b": 5.475, "c": 5.561, "beta": 125.34}, "sites": [["La", "4i", 0.2497, 0, 0.7436], ["Zn", "2a", 0, 0, 0], ["Mn", "2d", 0, 0.5, 0.5], ["O", "4i", 0.2608, 0, 0.185], ["O", "8j", 0.0417, 0.2579, 0.3035]], "relaxed_in": "r²SCAN+U (U = 1.7 eV on Mn)", "starting_structure": "a calculated one from the Alexandria database"}, "values": {"has_imaginary_modes": true, "most_imaginary_frequency_cm-1": -51, "most_imaginary_at": "q = (1, 0, 0)", "highest_frequency_cm-1": 693, "optical_frequencies_at_gamma_cm-1": [78, 94, 136, 136, 149, 154, 157, 172, 211, 218, 239, 257, 272, 294, 376, 392, 399, 407, 412, 423, 439, 495, 502, 550, 556, 587, 688], "frequencies_at_zone_boundary_cm-1": {"q = (1, 0, 0)": [-51, 71, 100, 107, 130, 154, 157, 164, 167, 180, 201, 216, 259, 264, 287, 297, 338, 341, 357, 394, 412, 443, 464, 498, 504, 551, 559, 587, 609, 669], "q = (1, 0, 1/2)": [67, 92, 94, 114, 115, 115, 133, 159, 188, 201, 205, 213, 214, 234, 268, 281, 330, 349, 373, 390, 407, 419, 474, 488, 495, 520, 548, 556, 676, 691], "q = (1/2, 1/2, 0)": [75, 83, 100, 101, 124, 124, 168, 176, 194, 198, 207, 216, 232, 256, 278, 310, 320, 343, 373, 407, 411, 432, 470, 471, 478, 494, 547, 571, 667, 687], "q = (0, 0, 1/2)": [76, 82, 92, 99, 109, 121, 147, 154, 175, 197, 202, 218, 229, 244, 266, 267, 314, 367, 368, 390, 404, 412, 471, 485, 509, 522, 551, 557, 675, 687], "q = (1/2, 1/2, 1/2)": [80, 90, 94, 103, 112, 131, 159, 163, 185, 194, 229, 244, 259, 264, 269, 293, 318, 347, 357, 372, 419, 424, 476, 483, 509, 547, 559, 590, 626, 656]}, "dispersion_cm-1": {"(ζ, 0, 0)": {"ζ = 0": [0, 0, 0, 78, 94, 135, 136, 149, 154, 171, 175, 211, 238, 257, 272, 294, 299, 381, 392, 399, 412, 423, 439, 457, 495, 502, 556, 586, 638, 688], "ζ = 1/2*": [-48, 66, 106, 108, 112, 120, 146, 155, 159, 171, 188, 222, 252, 263, 270, 289, 317, 358, 369, 406, 408, 444, 455, 466, 503, 522, 552, 575, 636, 688], "ζ = 3/4*": [-52, 77, 97, 108, 126, 145, 154, 162, 169, 186, 187, 221, 255, 260, 280, 296, 332, 352, 356, 397, 411, 444, 459, 489, 504, 547, 551, 577, 622, 677], "ζ = 1": [-51, 71, 100, 107, 130, 154, 157, 164, 167, 180, 201, 216, 259, 264, 287, 297, 338, 341, 357, 394, 412, 443, 464, 498, 504, 551, 559, 587, 609, 669]}, "(0, ζ, 0)": {"ζ = 0": [0, 0, 0, 78, 94, 136, 149, 154, 157, 172, 173, 218, 239, 243, 272, 291, 312, 376, 392, 407, 412, 423, 436, 439, 495, 502, 550, 587, 647, 688], "ζ = 1/2*": [63, 80, 108, 111, 130, 139, 155, 169, 190, 194, 207, 221, 239, 248, 278, 312, 320, 342, 382, 396, 418, 426, 455, 479, 489, 506, 539, 582, 660, 678], "ζ = 1": [-51, 71, 100, 107, 130, 154, 157, 164, 167, 180, 201, 216, 259, 264, 287, 297, 338, 341, 357, 394, 412, 443, 464, 498, 504, 551, 559, 587, 609, 669]}, "(0, 0, ζ)": {"ζ = 0": [0, 0, 0, 78, 94, 135, 136, 149, 154, 160, 183, 211, 219, 257, 272, 294, 307, 377, 392, 399, 412, 413, 439, 491, 495, 502, 556, 567, 653, 688], "ζ = 1/4*": [47, 57, 92, 101, 123, 125, 137, 144, 156, 171, 179, 214, 218, 255, 268, 295, 305, 363, 376, 404, 406, 411, 468, 494, 496, 506, 552, 564, 661, 691], "ζ = 1/2": [76, 82, 92, 99, 109, 121, 147, 154, 175, 197, 202, 218, 229, 244, 266, 267, 314, 367, 368, 390, 404, 412, 471, 485, 509, 522, 551, 557, 675, 687]}}, "density_of_states": {"bin_width_cm-1": 40, "percent_of_modes": [0, 4, 11, 7, 11, 8, 8, 5, 4, 6, 7, 5, 7, 6, 3, 0, 5, 2], "percent_imaginary": 0.2}, "mean_frequency_cm-1": null, "zero_point_energy_meV_per_atom": null, "vibrational_entropy_J_per_K_mol_atoms": null, "isochoric_heat_capacity_J_per_K_mol_atoms": null}, "ground_state": {"method": "r²SCAN+U", "program": "our DFT code", "energy_above_hull_meV_per_atom": 0, "magnetic_order": "antiferromagnetic"}, "notes_on_the_results": {"notes": ["There are imaginary modes at 1 of the 8 wavevectors that were calculated. The lowest calculated mode is 51i cm⁻¹ at the zone-boundary point q = (1, 0, 0). It has 57% of its kinetic energy on La and 43% on O. O moves furthest. So the crystal would distort at 0 K, unless zero-point motion prevents it. Heat can make such a structure stable, which harmonic phonons can't show.", "The optical frequencies at Γ are without the shift of the longitudinal modes, which takes none above the highest.", "The sums over the modes don't count as values, since they need every mode to be real. With every imaginary mode, which is 0.2% of all, taken as a real one of the same size, the sums over the zone give a mean frequency of 315 cm⁻¹, a zero-point energy of 58.6 meV per atom, and at 298 K an entropy of 22.0 and a heat capacity of 20.1 J/(K·mol of atoms). The lowest gap in the spectrum runs from 590 to 609 cm⁻¹.", "The forces are those of its calculated antiferromagnetic order at 0 K."]}, "run_times": {"this_property": ["Our DFT code, r²SCAN+U single point, 151 runs (spin-polarised): from 13 s (20 atoms, 108 k-points) to 48 s (40 atoms, 54 k-points) on 16 vCPUs (AMD EPYC), summing to 78 min.", "Our DFT code, PBEsol+U single point (20 atoms, 48 k-points, spin-polarised): 19 s on 4 vCPUs (AMD EPYC).", "Our DFT code, PBEsol+U single point (20 atoms, 196 k-points, spin-polarised): 22 s on 16 vCPUs (AMD EPYC).", "Our DFT code, PBEsol+U relaxation (20 atoms, 48 k-points, spin-polarised, 6 steps): 15 s on 16 vCPUs (AMD EPYC).", "Our DFT code, PBEsol+U single point with band energies, 3 runs (20 atoms, 196 k-points, spin-polarised): from 15 s (bands at 15 k-points) to 30 s (bands at 134 k-points) on 16 vCPUs (AMD EPYC), summing to 68 s.", "Our DFT code, PBEsol+U DFPT permittivity and Born charges with their ground state (20 atoms, 75 k-points, further k-points of its own for the field's response, spin-polarised): 62 s on 16 vCPUs (AMD EPYC).", "phonopy, phonon spectrum and thermal properties from given force constants (10 atoms): 5 s on 4 vCPUs (AMD EPYC).", "phonopy, phonon density of states from given force constants (10 atoms): 3 s on 4 vCPUs (AMD EPYC).", "phonopy, phonon dispersion from given force constants (10 atoms): 1 s on 4 vCPUs (AMD EPYC).", "Together these used 22 vCPU-hours."]}}